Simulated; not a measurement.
{"formula": "Ag6InGa5", "space_group": "C2/m", "property": "Bader charges", "method": {"name": "r²SCAN, with Bader's analysis of the density", "program": "our DFT code", "known_error": "In our tests on over 100 crystals, our DFT code's and VASP's mean charges of an element differed by 0.01 e in the median, and by about 0.3 e at most, in perchlorates, where our DFT code's match a calculation with all the electrons."}, "notes": ["Sites are numbered by element in the order of the structure's list, and are given only where an element's atoms differ by 0.05 e or more.", "A Bader charge is not an oxidation state: in a salt it's usually smaller, and in an alloy it also counts how the atoms share the space.", "Our own script averages the atoms' charges, and gives any maximum of the density on a bond between two like atoms of a non-metal or metalloid to those atoms.", "Electrons between the atoms, as in an electride, count as an atom's unless the density has a maximum there."], "values": {"mean_charges_e": {"Ag": -0.16, "In": 0.31, "Ga": 0.13}, "charges_of_unlike_sites_e": {"Ga1": 0.17, "Ga2": 0.06, "Ga3": 0.17}, "mean_basin_volumes_Å3": {"Ag": 18.4, "In": 19.1, "Ga": 16.7}}, "structure": {"cell": {"a": 4.955, "b": 9.519, "c": 9.134, "beta": 98.88}, "sites": [["Ag", "4i", 0.2528, 0, 0.7425], ["Ag", "8j", 0.2447, 0.3303, 0.7446], ["In", "2a", 0, 0, 0], ["Ga", "2d", 0, 0.5, 0.5], ["Ga", "4g", 0, 0.3289, 0], ["Ga", "4h", 0, 0.1658, 0.5]], "relaxed_in": "r²SCAN", "starting_structure": "a calculated one from the Alexandria database"}, "ground_state": {"method": "r²SCAN", "program": "our DFT code", "energy_above_hull_meV_per_atom": 70, "magnetic_order": "none"}, "run_times": {"this_property": ["Our DFT code, r²SCAN single point with Bader charges (12 atoms, 500 k-points): 20 s on 16 vCPUs (AMD EPYC)."]}}